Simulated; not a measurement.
{"formula": "LiSrPO4", "space_group": "P6_1", "property": "dielectric response", "method": {"name": "r²SCAN perturbation theory, at 0 K", "program": "dft", "known_error": "In our tests against measurements, in r²SCAN, electronic permittivities of main-group and closed-shell compounds were typically 4% too high (65 crystals), and static ones under 20 were 4% off (85, mostly measured at room temperature)."}, "notes": ["The indices and the reflectance, at normal incidence, hold well below the gap and above the vibrations, and the polarisability is by Clausius and Mossotti's relation. A single permittivity is a mean over directions, and the single index and the reflectance follow from the mean electronic permittivity. The principal indices are listed lowest first, and the birefringence is their spread.", "Tensors have x along a and y in the plane of a and b, and a Born tensor is that of the atom at its site's listed position, with a row for each direction of the field. An element's sites are numbered in the structure's order.", "The listed frequencies are harmonic, at Γ and transverse, with each degenerate set given once. Stability away from Γ wasn't calculated.", "The static permittivity is for a cell that keeps its shape, so it leaves out any part from a piezoelectric strain.", "The remaining notes are on the crystal's structure and ground state.", "The gap in r²SCAN is typically 20 to 30% too narrow, by our tests."], "structure": {"cell": {"a": 4.99, "c": 24.661}, "sites": [["Li", "6a", 0.2802, 0.6108, 0], ["Sr", "6a", 0.0013, 0.0116, 0.3905], ["P", "6a", 0.2918, 0.6801, 0.8005], ["O", "6a", 0.0269, 0.3389, 0.3055], ["O", "6a", 0.0949, 0.6003, 0.1776], ["O", "6a", 0.1032, 0.7499, 0.4742], ["O", "6a", 0.1911, 0.6155, 0.0771]], "relaxed_in": "r²SCAN", "starting_structure": "a calculated one from the Materials Cloud three-dimensional crystals database, as copied in the data set Massive Atomic Diversity"}, "values": {"static_permittivity": 7.68, "electronic_permittivity": 2.62, "ionic_permittivity": 5.07, "refractive_index": 1.62, "principal_refractive_indices": [1.615, 1.615, 1.623], "birefringence": 0.008, "reflectance_below_the_gap": 0.056, "electronic_polarisability_Å3_per_formula_unit": 7.41, "static_permittivity_tensor": [[7.78, 0, 0], [0, 7.78, 0], [0, 0, 7.49]], "electronic_permittivity_tensor": [[2.61, 0, 0], [0, 2.61, 0], [0, 0, 2.63]], "born_charges_e": [{"site": "Li", "mean": 1.03, "tensor": [[1.04, 0.02, 0.05], [-0.09, 1.05, -0.06], [-0.04, -0.01, 1.0]]}, {"site": "Sr", "mean": 2.49, "tensor": [[2.48, 0.03, 0.03], [0.19, 2.38, -0.06], [-0.07, -0.04, 2.6]]}, {"site": "P", "mean": 3.26, "tensor": [[3.19, 0.04, 0], [-0.24, 3.37, 0.01], [0.04, 0.03, 3.23]]}, {"site": "O1", "mean": -1.7, "tensor": [[-2.29, -0.02, -0.13], [0.07, -1.34, -0.06], [-0.12, -0.05, -1.49]]}, {"site": "O2", "mean": -1.67, "tensor": [[-1.83, 0.04, 0.59], [0.12, -1.45, -0.02], [0.65, 0, -1.72]]}, {"site": "O3", "mean": -1.71, "tensor": [[-2.44, 0.2, 0.19], [0.23, -1.26, 0], [0.17, 0.05, -1.42]]}, {"site": "O4", "mean": -1.7, "tensor": [[-1.48, 0.17, -0.41], [0.22, -1.42, 0.08], [-0.41, 0.04, -2.2]]}], "infrared_active_frequencies_cm-1": [48, 51, 78, 88, 120, 124, 139, 147, 186, 187, 192, 201, 215, 242, 288, 289, 375, 401, 412, 412, 418, 429, 467, 468, 534, 536, 563, 567, 573, 586, 618, 631, 940, 941, 997, 998, 1019, 1027, 1030, 1112], "permittivity_that_each_adds": [0.0, 0.05, 0.14, 0.02, 0.29, 0.79, 0.21, 1.04, 0.29, 0.34, 0.05, 0.27, 0.21, 0.0, 0.0, 0.0, 0.28, 0.07, 0.01, 0.04, 0.0, 0.1, 0.0, 0.06, 0.14, 0.0, 0.02, 0.05, 0.04, 0.04, 0.03, 0.05, 0.0, 0.01, 0.0, 0.16, 0.07, 0.13, 0.07, 0.0], "other_optical_frequencies_cm-1": [49, 80, 90, 95, 113, 117, 150, 157, 161, 165, 176, 181, 211, 221, 246, 251, 269, 281, 373, 386, 396, 399, 433, 434, 469, 469, 527, 529, 570, 571, 586, 587, 631, 631, 941, 941, 999, 1000, 1032, 1036, 1104, 1107], "highest_polar_longitudinal_frequency_cm-1": 1115}, "ground_state": {"method": "r²SCAN", "program": "dft", "energy_above_hull_meV_per_atom": 13, "magnetic_order": "none"}, "notes_on_the_results": {"notes": ["Of the 5.07 that the ions add to the mean permittivity, 1.04 comes from the vibration at 147 cm⁻¹ (kinetic energy 55% O and 36% Sr) and 0.79 from that at 124 cm⁻¹ (50% O and 41% Sr). The lowest vibration that adds 0.1 or more is at 78 cm⁻¹ (45% Sr, 37% O and 15% P), and adds 0.14. The polar vibrations' mean frequency, weighted by what each adds and taken over inverse squares, is 162 cm⁻¹. That leaves out those under 78 cm⁻¹, which together add only 0.05.", "The lowest optical vibration's kinetic energy is 47% Sr, 34% O and 16% P, and the highest one's 57% O and 43% P."]}, "run_times": {"this_property": ["r²SCAN DFPT Γ-point phonons, permittivity and Born charges with their ground state (42 atoms, 25 k-points, further k-points of its own for the field's response): 4.6 min on 16 vCPUs (Intel Xeon)."]}}